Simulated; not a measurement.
{"formula": "Hf2RhIrAs2", "space_group": "Pm", "property": "point defect", "of": {"defect": "Se on As's site", "site": ["As", "1b", 0.1244, 0.5, 0.8752]}, "method": {"name": "HSE06 supercell at one k-point, with the atoms held where r²SCAN left them after a search in PBEsol, and corrected for its size", "program": "VASP 6.6.1, with our DFT code for the band gap and the permittivities, and pydefect 0.10.1 for the correction"}, "notes": ["Only the nearest neighbours are listed, so longer bonds may be left out.", "A shallow level's depth isn't the hybrid's own, since the model takes its mass and permittivity from the study in r²SCAN.", "The remaining notes are on the crystal's structure and ground state.", "The ground state's band edges weren't searched for again with spin–orbit coupling, so its gap with that may be too wide. The ground state's two gaps alone don't show whether spin–orbit coupling has inverted the bands."], "caution": "Some of these results are doubtful; see the notes after them.", "structure": {"cell": {"a": 7.436, "b": 4.293, "c": 14.236, "beta": 100.03}, "sites": [["Hf", "1a", 0, 0, 0], ["Hf", "1a", 0.2478, 0, 0.7499], ["Hf", "1a", 0.4981, 0, 0.5008], ["Hf", "1a", 0.7495, 0, 0.2484], ["Hf", "1b", 0.0023, 0.5, 0.5011], ["Hf", "1b", 0.2491, 0.5, 0.2484], ["Hf", "1b", 0.5, 0.5, 0.0011], ["Hf", "1b", 0.7522, 0.5, 0.7512], ["Rh", "1a", 0.1869, 0, 0.5631], ["Rh", "1a", 0.6876, 0, 0.0611], ["Rh", "1a", 0.9374, 0, 0.8135], ["Rh", "1b", 0.1862, 0.5, 0.0614], ["Ir", "1a", 0.4377, 0, 0.3128], ["Ir", "1b", 0.438, 0.5, 0.8132], ["Ir", "1b", 0.6882, 0.5, 0.5628], ["Ir", "1b", 0.9372, 0.5, 0.3131], ["As", "1a", 0.125, 0, 0.3754], ["As", "1a", 0.3744, 0, 0.124], ["As", "1a", 0.6254, 0, 0.8753], ["As", "1a", 0.8756, 0, 0.6258], ["As", "1b", 0.1244, 0.5, 0.8752], ["As", "1b", 0.3746, 0.5, 0.6255], ["As", "1b", 0.6249, 0.5, 0.3752], ["As", "1b", 0.8745, 0.5, 0.1241]], "relaxed_in": "r²SCAN", "starting_structure": "a calculated one from the Open Quantum Materials Database"}, "values": {"host_band_gap_eV": 0.56, "stable_charges": [1, 0], "transition_levels": [{"charges": "+1/0", "above_valence_band_eV": 0.56, "below_conduction_band_eV": 0.0, "kind": "shallow donor"}]}, "ground_state": {"method": "r²SCAN", "program": "our DFT code", "energy_above_hull_meV_per_atom": 0, "magnetic_order": "none"}, "notes_on_the_results": {"notes": ["Charges from +1 to −1 were calculated, in a supercell of 96 atoms whose images lie 11.4 Å apart. There, at one mean-value k-point, away from Γ, VASP relaxed ten defect structures with PBEsol, and then, with r²SCAN, the best at each charge that the defect held. A relaxation stops, often at its first step in the second functional, once it is predicted to gain under 4 meV more in the first or 8 meV in the second, and that gain is counted. One that runs out of steps may have up to 50 meV left. The size correction (after Kumagai and Oba) uses a static permittivity of 20, from our DFT code's perturbation theory with r²SCAN. That functional gives this crystal a direct gap of only 0.24 eV, so the permittivity is a rough one, from a coarse k-mesh that avoids the points of high symmetry. Of three sites it is on the one that is lowest at a charge of +1, by 0.05 and 0.19 eV in PBEsol. Its other charges were started only there, and on another site its levels may differ. Of the eight sites that As has, only three were calculated.", "VASP then ran HSE06 on two of the defect's structures and on the perfect cell, with the atoms held. Those are the states that were stable in r²SCAN or might become so, and the hybrid hasn't tested any other charge. The valence-band top is the perfect cell's highest level, moved by r²SCAN's step from its k-point to the true top, and the gap of 0.6 eV is HSE06's by our DFT code. These values leave out spin–orbit coupling, which narrows the ground state's gap by 0.08 eV.", "As the Fermi level rises through the gap, the defect's charge goes from +1 to 0. (+1/0) is shallow: no deeper state of its electron was found, and a hydrogen-like model with a calculated band mass of 0.12 free-electron masses binds it by under 0.01 eV. No negative state was found to be stable in the gap.", "Counting from the valence-band top, the study from r²SCAN's energies, in the same gap, has (+1/0) shallow, under 0.01 eV from the conduction-band bottom by a hydrogen-like model.", "At a charge of +1, it has 3 Rh at 2.62 Å, 1 Ir at 2.66 Å and 6 Hf at 3.03 to 3.08 Å, where As had 3 Rh at 2.62 Å, 1 Ir at 2.63 Å and 6 Hf at 3.01 to 3.04 Å.", "In HSE06 some of the charge is in a band at a charge of 0, so that state is left out.", "This method can miss carriers that trap themselves on low-spin Co in its oxides, so it may miss one on Ir and Rh here, and a shallow level may in truth be deep. At a charge of −1 the extra electrons spread widely from each of the search's usual starting structures that settled in PBEsol, whose conduction band lies too low. So three distorted starting structures were relaxed again at a k-point where that band lies 0.67 eV higher. None gave a settled structure with those electrons localised in the gap. A DX centre isn't ruled out.", "These further numbers aren't settled. A state at a charge of 0 isn't counted, since some of the charge is in a band. If it is counted, then by HSE06's own states, at +1 and 0, (+1/0) lies 0.42 eV inside the conduction band. The energy of so spread an electron depends on the cell. At its one k-point, the perfect crystal's lowest empty level lies 0.66 eV above the conduction-band bottom, and the electron gains up to 0.07 eV by exchange with itself.", "The remaining notes are on the crystal's structure and ground state.", "In r²SCAN, a gap as narrow as this crystal's is often half the real one, or less."], "on_the_method": {"known_error": "Twenty donors' levels were 0.13 eV from measured ones on average, but the eight deeper than 0.1 eV were 0.3 off and the worst 1.2."}}, "run_times": {"this_property": ["Our DFT code, r²SCAN single point (24 atoms, 24 k-points): 35 s on 4 vCPUs (AMD EPYC).", "Our DFT code, HSE06 single point with band energies, 2 runs (24 atoms, 40 k-points): 13 min (bands at 5 k-points) and 13 min (bands at 2 k-points) on 32 vCPUs (AMD EPYC).", "Our DFT code, r²SCAN single point with band energies (24 atoms, 40 k-points, bands at 4 k-points): 55 s on 4 vCPUs (AMD EPYC).", "Our DFT code, r²SCAN DFPT permittivity and Born charges with their ground state (24 atoms, 18 k-points): 15 min on 16 vCPUs (AMD EPYC).", "Our DFT code, r²SCAN DFPT Γ-point phonons with their ground state (24 atoms, 18 k-points): 3.0 h on 16 vCPUs (AMD EPYC).", "pydefect, finite-size charge corrections, 10 runs: 3 to 4 s each on 4 vCPUs (AMD EPYC), summing to 31 s.", "Its runs, timed or not, include those on the perfect crystal, and the semilocal search for the defect's structures."]}}